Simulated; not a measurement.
{"step": "CH3NH2* → CH3NH* + H*", "face": "Mo(321)", "about": "Part of a network of reactions for the thermal atomic layer deposition of Mo on itself. The slab was cut from the crystal at rev-vdW-DF2's lattice (a = 3.149 Å), and is 8.2 Å thick, with its lowest 45% of atoms held. It has narrow (110) terraces, between close-packed steps. In rev-vdW-DF2's tests of this slab with Cl, CO and an adatom, a finer k-mesh than the energies' moved an energy of adsorption by up to 0.02 eV (0.9%), a wider cell (where the site was the same) by 0.010 eV (0.5%), and more held layers by 0.007 eV (0.4%), where the percentages are of those energies' mean size.", "method": "Plane-wave PAW DFT in our DFT code. rev-vdW-DF2 made the structures and vibrations, from starts that learned potentials proposed, and r²SCAN+rVV10, optB88-vdW and RPBE are single points on those structures. optB88-vdW is close kin to rev-vdW-DF2, so their agreement shows little, and RPBE has no dispersion, so it binds large fragments too weakly. A star marks what is adsorbed. Each fragment is alone in its cell on a clean face, where a film that grows is crowded and rough. Energies are electronic, with no zero-point energy unless they say so. The slab is Mo66, with its lowest 30 atoms held, in a cell of 1.11 nm² by 25 Å, with a dipole correction. Its k-mesh is 2×2 shifted for structures and 3×3 for energies, which are extrapolated from a Gaussian smearing of 0.2 eV. Each energy had a search for lower electronic states. rev-vdW-DF2's also tested for a magnet, and the other methods have spin only where it found one. Wavenumbers are with the slab held still, so by the reduced mass the stretch of a bond to one of its atoms is too low, by up to about half where that atom is much the lighter. Reactants and products are each at their lowest found, and apart, from runs that aren't among those timed here. Free molecules and solids were relaxed in rev-vdW-DF2 too, in cells and meshes of their own, and each method has one cutoff for them and the slab. Atoms count as bonded within 1.22 times the sum of their covalent radii plus 0.1 Å, and hollows of different stacking aren't told apart.", "search": "The learned potential PET-MAD began 18 scans and 40 guesses with the bonds half made, and refined the lowest, which it also tried at 24 other places. Another learned potential climbed from 32 copies of the lowest tops. DFT tried 4 of the lowest paths, and a lower one may exist. Moves between sites and conformers are taken to be faster than the step. One calculator jumped between all these structures, which is the likely cause of any warning on its trajectory's energy.", "known_errors": ["Against 15 barriers of small molecules on Ru, Rh, Ir and NiAl, derived from measurements (three are those of functionals that match molecular beams, one of them RPBE), the mean absolute error was 0.41 eV (46% of the mean size) in rev-vdW-DF2, 0.50 (55%) in r²SCAN+rVV10, 0.35 (39%) in optB88-vdW and 0.16 (18%) in RPBE. On average rev-vdW-DF2 put the 7 from the gas 0.56 eV (77%) too low, the 5 splittings on the surface 0.29 eV (31%) too low and the 3 recombinations 0.28 eV (22%) too high. In rev-vdW-DF2, 29 differences between them of over 0.2 eV (0.87 on average) were 58% off, and 86% had the right sign. So rev-vdW-DF2 missed our pass mark (0.2 eV and 25%, with differences under 50% off and 85% right in sign). RPBE met it. Trends between faces are barely tested. No measured case had a halogen, a precursor or a large ligand, or was on Mo or a silicide.", "A random 162 steps were searched again on PET-MAD alone, about three times as hard and from another seed. In rev-vdW-DF2 its top was over 0.1 eV lower (about 14% of a typical barrier) in 24, and that much higher in 11. Only 10 of the lower ones were converged saddles that lead to the products, and those were at most 0.5 eV lower.", "As a test of the program alone, VASP made r²SCAN+rVV10 single points on the same structures for 1099 steps of smaller fragments without spin. Its barriers differed from our DFT code's by a mean 0.004 eV (0.6% of their mean size), and by at most 0.03."], "outcome": "The top is a saddle that was converged on DFT's forces, with a negative curvature along its mode. DFT relaxations from its two sides gave the structures before and after it. Those could stop at 0.05 eV/Å, so either may be a shelf and no true minimum.", "top_above_the_reactants_eV": {"rev-vdW-DF2": 0.64, "r²SCAN+rVV10": 0.63, "optB88-vdW": 0.68, "RPBE": 0.74, "range": "0.11 eV, 16% of their mean size (0.05 eV without RPBE)"}, "top_above_the_free_molecule_eV": {"rev-vdW-DF2": -0.72, "r²SCAN+rVV10": -0.86, "optB88-vdW": -0.7, "RPBE": -0.04, "range": "0.82 eV, 141% of their mean size (0.16 eV without RPBE)", "signs": "agree"}, "reaction_energy_eV": {"rev-vdW-DF2": -1.25, "r²SCAN+rVV10": -1.39, "optB88-vdW": -1.26, "RPBE": -1.18, "range": "0.21 eV, 17% of their mean size (0.14 eV without RPBE)", "signs": "agree"}, "rates": {"about": "By transition-state theory, at kT/h over the highest in free energy of the top and the two sides, with no tunnelling, diffusion or count of equivalent paths. Where two fragments meet, a constant is per site, and is to be multiplied by both coverages. The adsorbate's atoms vibrate harmonically on a rigid slab, with imaginary modes and those under 50 cm⁻¹ raised to that, which understates the entropy of what is loosely bound.", "°C": [200, 300, 400], "forward": {"rev-vdW-DF2_zero_point_change_to_the_top_eV": -0.18, "rev-vdW-DF2_prefactor_over_the_top_at_300_°C_per_s": "2.6e+12", "log10_rate_constant_per_s": {"rev-vdW-DF2": [7.4, 8.3, 9.0], "r²SCAN+rVV10": [7.5, 8.4, 9.1], "optB88-vdW": [7.0, 8.0, 8.7], "RPBE": [6.4, 7.5, 8.2], "range": [1.1, 0.9, 0.9], "range_without_RPBE": [0.5, 0.4, 0.4]}}, "backward": {"rev-vdW-DF2_zero_point_change_to_the_top_eV": -0.02, "rev-vdW-DF2_prefactor_over_the_top_at_300_°C_per_s": "1.5e+13", "log10_rate_constant_per_s": {"rev-vdW-DF2": [-6.9, -3.3, -0.8], "r²SCAN+rVV10": [-8.3, -4.5, -1.8], "optB88-vdW": [-7.4, -3.8, -1.2], "RPBE": [-7.1, -3.5, -1.0], "range": [1.4, 1.2, 1.0], "range_without_RPBE": [1.4, 1.2, 1.0]}}, "from_the_gas": {"about": "Of an ideal gas that is trapped at every collision, and then either leaves or takes this step, on 15 sites a nm².", "collisions_per_site_and_s_at_10_Pa": [14000.0, 13000.0, 12000.0], "log10_chance_per_collision": {"rev-vdW-DF2": [0.0, 0.0, 0.0], "r²SCAN+rVV10": [0.0, 0.0, 0.0], "optB88-vdW": [0.0, 0.0, 0.0], "RPBE": [-2.3, -2.5, -2.6], "range": [2.3, 2.5, 2.6], "range_without_RPBE": [0.0, 0.0, 0.0]}}}, "in_rev-vdW-DF2": {"apart": {"CH3NH2*": "N to 1 Mo", "CH3NH*": "N to 2 Mo", "H*": "H to 2 Mo"}, "along_the_path": {"before": {"eV_against_the_top_on_the_structures_mesh": -0.61, "parting_N5–H7_Å": 1.03, "bonded": "N to 1 Mo"}, "top": {"eV_against_the_top_on_the_structures_mesh": 0.0, "parting_N5–H7_Å": 1.37, "bonded": "N to 2 Mo; H to 1 Mo"}, "after": {"eV_against_the_top_on_the_structures_mesh": -1.92, "parting_N5–H7_Å": 2.82, "bonded": "N to 2 Mo; H to 2 Mo"}}, "at_the_top": {"bonds_to_the_slab_Å": {"N5–Mo(s)": [2.24, 2.29], "H7–Mo(s)": [1.84]}, "own_bonds_Å": {"C1–H2": 1.1, "C1–H3": 1.1, "C1–H4": 1.1, "C1–N5": 1.49, "N5–H6": 1.03}, "bader_charge_e": -0.28, "bader_charges_e": {"C1": 0.29, "H2": 0.01, "H3": 0.02, "H4": 0.03, "N5": -1.05, "H6": 0.38, "H7": 0.03}, "work_function_eV": {"clean": 4.45, "with_it": 3.83}, "d_band_centre_of_the_bonded_atoms_when_clean_eV": -0.15, "largest_move_of_a_slab_atom_Å": 0.12, "wavenumbers_cm-1": "1230i 52 113 145 201 256 413 617 968 973 1093 1098 1286 1393 1436 1441 1604 2932 3007 3037 3323", "structure_Å": "C1 0.00 0.00 2.99; H2 0.66 -0.30 3.82; H3 -0.69 0.78 3.34; H4 -0.58 -0.87 2.66; N5 0.79 0.51 1.84; H6 1.36 1.32 2.13; H7 1.81 -0.40 1.83; Mo(s) -0.40 1.27 0.10; Mo(s) 1.55 -0.66 0.03"}}, "notes": ["No barrier was sought between the gas and its adsorbed state."], "run_times": ["a search for a fragment's poses with the learned potential PET-MAD (73 atoms): 157 s on 16 vCPUs (AMD EPYC).", "a search for a step's saddles with the learned potential PET-MAD (73 atoms): 763 s on 16 vCPUs (Intel Xeon).", "rev-vdW-DF2 search for a saddle and its ends in our DFT code, with the learned potential PET-MAD choosing the steps, 2 runs (73 atoms): 1,531 to 1,583 s each on 16 vCPUs (Intel Xeon).", "rev-vdW-DF2 relaxation of a slab in our DFT code (66 atoms): 29 s on 16 vCPUs (AMD EPYC).", "rev-vdW-DF2 single point on a slab in our DFT code, with a search for lower electronic states, 3 runs (66 to 73 atoms): 16 to 739 s each on 16 vCPUs (AMD EPYC, Intel Xeon).", "r²SCAN+rVV10 single point on a slab in our DFT code, with a search for lower electronic states, 2 runs (66 to 73 atoms): 117 to 171 s each on 16 vCPUs (AMD EPYC).", "optB88-vdW single point on a slab in our DFT code, with a search for lower electronic states, 2 runs (66 to 73 atoms): 36 to 54 s each on 16 vCPUs (AMD EPYC).", "RPBE single point on a slab in our DFT code, with a search for lower electronic states, 2 runs (66 to 73 atoms): 34 to 150 s each on 16 vCPUs (AMD EPYC, Intel Xeon).", "searches for saddles and their ends with a learned potential, and not DFT (73 atoms): 9 s on one shared H100.", "rev-vdW-DF2 force constants of an adsorbate by finite differences in our DFT code, 2 runs (73 atoms): 403 to 1,065 s each on 16 vCPUs (Intel Xeon)."]}